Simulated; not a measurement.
{"title": "GeCl₄(g) → GeCl₃* + Cl*, at neighbouring atoms of two dimers in one row (bare Ge and bare Sn) on otherwise H-covered Ge(001)-2×1", "sort": "dissociative adsorption", "process": "epitaxy on Ge from the vapour, or its doping, pretreatment or contamination", "equation": "GeCl₄(g) → GeCl₃* + Cl*", "surface": "H-covered Ge(001)-2×1: rows of dimers, eight to a cell. Each dangling bond bears H, except at the reacting site. The site is neighbouring atoms of two dimers in one row (Ge and Sn), which are bare. What it costs to uncover a site isn't counted. In the equation, * marks a group on the surface.", "molecules": ["germanium tetrachloride"], "series": [{"series": "dissociative adsorption, as the reaction changes (crystal: Ge; face: (001)-2×1; cover of the other sites: H; at neighbouring atoms of two dimers in one row (bare Ge and bare Sn))", "what_changes": "the reaction", "here": "GeCl₄(g) → GeCl₃* + Cl*"}, {"series": "dissociative adsorption, as the site changes (reaction: GeCl₄(g) → GeCl₃* + Cl*; crystal: Ge; face: (001)-2×1; cover of the other sites: H; site's atoms: Ge and Sn)", "what_changes": "the site", "here": "at neighbouring atoms of two dimers in one row (bare Ge and bare Sn)"}], "method": {"slab": "The slab has 7 atomic layers, and was built at the bulk's r²SCAN+rVV10 lattice constants. Its lowest two layers are held, as is the underside's ending of H. The top's reconstruction and cover were chosen, and weren't tested against others. For this record DFT relaxed all but the 64 held atoms of the slab's 158 (SnGe₁₁₁H₄₆), in a periodic cell of 16.00 by 16.00 Å at 90° (2.56 nm²) that is 27.5 Å high.", "dft": "Plane-wave PAW DFT in our DFT code, with a cutoff of 510 eV (around which the plane waves fade out), the single k-point (0.25, 0.25), Gaussian smearing of 0.02 eV and a dipole correction. Each gas is one molecule in a box, at the same cutoff. Structures were converged on r²SCAN+rVV10's own forces, to 0.03 eV/Å unless a doubt says otherwise, by our optimiser, in which a learned potential only chooses the next point. Each energy is then a single point with a search for lower electronic states, magnetic ones included. The values in HSE06-D3(BJ), rev-vdW-DF2 and RPBE are such single points on r²SCAN+rVV10's structures, and not those methods' own minima or saddles. RPBE has no dispersion term, so can put a state that dispersion binds, as it does a large adsorbed molecule, far too high.", "search": "Paths were searched with the potential PET-MAD (PET-MAD-S 1.6, learned from r²SCAN without spin), with D3(BJ) added. From 2 choices of reacting atoms it relaxed 107 poses with the bonds half made, tried to climb from 18 of them to saddles, and drove the bonds from 10 other starts, and found 3 paths, repeats included. The choices were of these sorts: GeCl₃ goes to the Ge atom and Cl to the Sn atom; GeCl₃ goes to the Sn atom and Cl to the Ge atom. 3 of the lowest paths were then tried in DFT. The record gives one that runs downhill from the gas if there is one, and otherwise the lowest, preferring those without side reactions. Each saddle has a negative curvature in DFT, and was followed down on both sides. A lower path, or another reaction altogether, may exist. Any barrier between the gas and the path's start wasn't searched for in DFT.", "clusters": "A value “on a cluster” is the slab's in HSE06-D3(BJ), plus the named method's less HSE06-D3(BJ)'s on H14Cl4Ge9Sn, which is cut from each structure around the reacting atoms, with H on its 12 cut bonds. A gas is its own cluster. Those runs are our DFT code's, all-electron and scalar-relativistic, with the functionals in x2c-TZVPPall with added diffuse functions, and with no counterpoise correction. Whatever the cluster leaves out, such as most of a molecule's binding by dispersion, stays the hybrid's. As a test of the cut, the change from r²SCAN+rVV10 to HSE06-D3(BJ) in the barrier differs by 0.04 eV between cluster and slab, or 13% of that value.", "zero_point_terms": "They are harmonic, from the vibrations of 14 atoms at and around the reacting bonds, with all the others held. Each is for r²SCAN+rVV10's own states, and needn't suit a method whose value is between others.", "warnings": "The optimiser's points go through the program's interface for dynamics, which can warn of a trajectory's energy whenever the search jumps to an unrelated structure. A real change of electronic state at a given structure shows against its single point, and is then listed as a doubt."}, "known_errors": ["This sort of step missed our check against measurements. Against 3 measured activation energies of hydrides' and HCl's sticking on Si(001) and Ge(001), with zero-point terms added and the lowest of our mechanisms for each, r²SCAN+rVV10 was off by 0.33 eV on average (98% of their mean size), and too low in each. On the same structures the error was 0.26 eV (77%) in HSE06-D3(BJ), 0.21 eV (62%) in rev-vdW-DF2, 0.19 eV (57%) in RPBE. An apparent activation energy of sticking is only a rough measure of the saddle's energy from the gas.", "In 94 random steps of this kind, a second search with two to four times the tries found a path more than 0.1 eV lower, or one with no barrier, in 6, where barriers averaged 1.0 eV. Six slower ones hadn't ended, and neither search can find a mechanism that wasn't among its routes.", "On our structures, mostly of non-metals, VASP's single points repeated 133 of r²SCAN+rVV10's barriers to 0.008 eV on average (1% of their mean size), and 159 reaction energies to 0.012 eV (1%). A finer k-mesh moved such values by under 0.01 eV on average (under 1%), and by 0.17 eV at most.", "Energies are electronic ones, extrapolated to no smearing, with no zero-point, thermal or entropy terms and no spin–orbit coupling. They hold for this slab and coverage, and the slab's size wasn't varied for this case."], "doubts": ["Some of these results are doubtful; see the notes after them."], "reacting_bonds": {"site_and_mechanism": "GeCl₃ goes to the Sn atom and Cl to the Ge atom", "bonds_to_form": ["Ge159–Sn15", "Cl160–Ge11"], "bonds_to_break": ["Ge159–Cl160"]}, "outcome": "One saddle was found on the path.", "values": [{"quantity": "barrier", "definition": "The energy of the saddle less that of intermediate 1.", "eV": {"r²SCAN+rVV10": 0.34, "HSE06-D3(BJ)": 0.4, "rev-vdW-DF2": 0.28, "RPBE": 0.1, "ωB97M-V on a cluster": 0.48}, "agreement": "The slab's 3 methods with dispersion span 0.12 eV, or 35% of r²SCAN+rVV10's value.", "zero_point_term_to_add_eV": {"r²SCAN+rVV10": -0.01}}, {"quantity": "saddle's energy from the gas", "definition": "The energy of the saddle less that of the reactants apart. It's negative where the saddle lies below the gas's level.", "eV": {"r²SCAN+rVV10": -0.14, "HSE06-D3(BJ)": -0.27, "rev-vdW-DF2": -0.14, "RPBE": 0.51, "ωB97M-V on a cluster": -0.14}, "agreement": "The slab's 3 methods with dispersion agree on the sign, and span 0.13 eV, or 93% of r²SCAN+rVV10's value. RPBE, without dispersion, has the opposite sign to r²SCAN+rVV10.", "zero_point_term_to_add_eV": {"r²SCAN+rVV10": 0.0}}, {"quantity": "reverse barrier", "definition": "The energy of the saddle less that of the path's end.", "eV": {"r²SCAN+rVV10": 2.26, "HSE06-D3(BJ)": 2.37, "rev-vdW-DF2": 1.93, "RPBE": 1.84, "ωB97M-V on a cluster": 2.46}, "agreement": "The slab's 3 methods with dispersion span 0.44 eV, or 19% of r²SCAN+rVV10's value.", "zero_point_term_to_add_eV": {"r²SCAN+rVV10": -0.02}}, {"quantity": "largest rise", "definition": "Each method's own largest rise from one state to a later one, between the reactants and the products, among the states that it calculated. In r²SCAN+rVV10 it's from intermediate 1 to the saddle.", "eV": {"r²SCAN+rVV10": 0.34, "HSE06-D3(BJ)": 0.4, "rev-vdW-DF2": 0.28, "RPBE": 0.51, "ωB97M-V on a cluster": 0.48}, "agreement": "The slab's 3 methods with dispersion span 0.12 eV, or 35% of r²SCAN+rVV10's value.", "zero_point_term_to_add_eV": {"r²SCAN+rVV10": -0.01}}, {"quantity": "adsorption energy", "definition": "The energy of intermediate 1 less that of the reactants apart. It's negative where the gas binds, before it reacts. Only places near the reacting sites were searched.", "eV": {"r²SCAN+rVV10": -0.48, "HSE06-D3(BJ)": -0.67, "rev-vdW-DF2": -0.43, "RPBE": 0.41, "ωB97M-V on a cluster": -0.63}, "agreement": "The slab's 3 methods with dispersion agree on the sign, and span 0.24 eV, or 50% of r²SCAN+rVV10's value. RPBE, without dispersion, has the opposite sign to r²SCAN+rVV10.", "zero_point_term_to_add_eV": {"r²SCAN+rVV10": 0.01}}, {"quantity": "reaction energy", "definition": "The energy of the path's end less that of the reactants apart. It's negative where the step releases energy. The product is the minimum in which this path ends, and may not be the lowest.", "eV": {"r²SCAN+rVV10": -2.4, "HSE06-D3(BJ)": -2.64, "rev-vdW-DF2": -2.07, "RPBE": -1.33, "ωB97M-V on a cluster": -2.6}, "agreement": "The slab's 3 methods with dispersion agree on the sign, and span 0.57 eV, or 24% of r²SCAN+rVV10's value. RPBE, without dispersion, has the same sign as r²SCAN+rVV10.", "zero_point_term_to_add_eV": {"r²SCAN+rVV10": 0.02}}, {"quantity": "reaction energy to the lowest product found", "definition": "The same equation's energy, to the lowest product of a separate search over sites and conformers, which a learned potential proposed and DFT relaxed. No path to that product was calculated. This case's series take this value. Its route or site, before it relaxed: GeCl₃ goes to the Ge atom and Cl to the Sn atom. In it Ge11 is bonded to Ge23, Ge27, Ge159 and Ge12; Sn15 is bonded to Cl160, Ge31, Ge27 and Ge16; Ge159 is bonded to Cl162, Cl163, Cl161 and Ge11; Cl160 is bonded to Sn15. It's the lower of the two in r²SCAN+rVV10, but in RPBE the product of the plain reaction energy lies lower.", "eV": {"r²SCAN+rVV10": -2.51, "HSE06-D3(BJ)": -2.75, "rev-vdW-DF2": -2.14, "RPBE": -1.25}, "agreement": "The slab's 3 methods with dispersion agree on the sign, and span 0.61 eV, or 24% of r²SCAN+rVV10's value. RPBE, without dispersion, has the same sign as r²SCAN+rVV10."}], "rate_constants": {"about": "log₁₀ of rates in s⁻¹ over one saddle at one site, by harmonic transition-state theory. Each takes its method's energies, and r²SCAN+rVV10's quantum vibrations of the atoms that the zero-point terms cover, with those under 50 cm⁻¹ raised to that. The spread is that of the methods with dispersion. It isn't the whole error, since tunnelling, other paths, anharmonic motion and the other atoms' entropy are left out. None is given where a barrier is too low for the theory, or from a molecule that the method binds by under 3kT. They haven't been checked against measurements, and aren't rates of growth or etching.", "tables": [{"of": "From the gas over the saddle. It's for a free site and an ideal gas at 1 Torr, and holds while adsorbed molecules mostly desorb again. None is given where they would mostly fill the site.", "rates": [{"celsius": 300, "log10_per_second": {"r²SCAN+rVV10": 2.1, "HSE06-D3(BJ)": 3.2, "rev-vdW-DF2": 2.1, "RPBE": -3.6, "ωB97M-V on a cluster": 2.1}, "spread_in_decades": 1.1}, {"celsius": 400, "log10_per_second": {"r²SCAN+rVV10": 2.0, "HSE06-D3(BJ)": 3.0, "rev-vdW-DF2": 2.1, "RPBE": -2.8, "ωB97M-V on a cluster": 2.1}, "spread_in_decades": 1.0}, {"celsius": 500, "log10_per_second": {"r²SCAN+rVV10": 2.0, "HSE06-D3(BJ)": 2.9, "rev-vdW-DF2": 2.0, "RPBE": -2.2, "ωB97M-V on a cluster": 2.1}, "spread_in_decades": 0.9}]}, {"of": "From intermediate 1 over the saddle. The molecule can desorb instead, so this doesn't rank gases by how readily they react.", "rates": [{"celsius": 300, "log10_per_second": {"r²SCAN+rVV10": 9.5, "HSE06-D3(BJ)": 9.0, "rev-vdW-DF2": 10.0, "RPBE": null, "ωB97M-V on a cluster": 8.2}, "spread_in_decades": 1.8}, {"celsius": 400, "log10_per_second": {"r²SCAN+rVV10": 9.9, "HSE06-D3(BJ)": 9.5, "rev-vdW-DF2": 10.3, "RPBE": null, "ωB97M-V on a cluster": 8.8}, "spread_in_decades": 1.5}, {"celsius": 500, "log10_per_second": {"r²SCAN+rVV10": 10.2, "HSE06-D3(BJ)": 9.9, "rev-vdW-DF2": 10.6, "RPBE": null, "ωB97M-V on a cluster": 9.3}, "spread_in_decades": 1.3}]}, {"of": "Backwards from the path's end over the saddle.", "rates": [{"celsius": 300, "log10_per_second": {"r²SCAN+rVV10": -7.3, "HSE06-D3(BJ)": -8.2, "rev-vdW-DF2": -4.3, "RPBE": -3.6, "ωB97M-V on a cluster": -9.0}, "spread_in_decades": 4.7}, {"celsius": 400, "log10_per_second": {"r²SCAN+rVV10": -4.3, "HSE06-D3(BJ)": -5.1, "rev-vdW-DF2": -1.8, "RPBE": -1.2, "ωB97M-V on a cluster": -5.8}, "spread_in_decades": 4.0}, {"celsius": 500, "log10_per_second": {"r²SCAN+rVV10": -2.1, "HSE06-D3(BJ)": -2.8, "rev-vdW-DF2": 0.1, "RPBE": 0.6, "ωB97M-V on a cluster": -3.4}, "spread_in_decades": 3.5}]}]}, "notes": ["Where two minima follow each other on the path, the saddle between them wasn't located. They can differ in conformation or in bonding."], "states": {"about": "All of these are r²SCAN+rVV10's, unless a key names another method. An atom's number is its place in the cell, and a bonded neighbour is any atom within about 1.3 times the sum of the covalent radii, which at a saddle can be a mere contact. Energies count from the surface before the step, with any arriving gas far away. An imaginary wavenumber is from DFT's curvature along a direction that the optimiser's model gave, so its size is a lower limit. Stiff vibrations are the harmonic ones above 1300 cm⁻¹, of the atoms around the reacting bonds alone. Bader's charges are left out where their basins were doubtful, and on a slab with covalent bonds between like atoms, where their signs can mislead. Löwdin's are on another scale, and are too positive by the electrons that their orbitals miss, as their mean shows. A slab's gap and edges are those of the whole thin slab at its k-points, surface states and underside included, so they aren't the material's own. Those points omit Γ, so they can overstate even the slab's gap, and serve only to compare states. Where a molecule has no bound empty level, its LUMO is a state of its box. The dipole is the whole cell's, and is positive where its positive end is on top.", "in_order": [{"state": "the surface before the step", "is": "a minimum", "stiff_vibrations_per_cm": [2020, 2049], "bonded_neighbours_Å": {"Ge11": "Ge27 2.40, Ge23 2.41, Ge12 2.50", "Sn15": "Ge31 2.71, Ge27 2.72, Ge16 2.77"}, "loewdin_charges_e": {"Ge11": 0.2, "Sn15": 0.08, "mean of all atoms": 0.03}, "gap_eV": {"r²SCAN+rVV10": 0.88, "HSE06-D3(BJ)": 1.23}, "band_edges_from_the_vacuum_eV": {"r²SCAN+rVV10": {"highest_filled": -5.06, "lowest_empty": -4.17}, "HSE06-D3(BJ)": {"highest_filled": -5.19, "lowest_empty": -3.97}}, "dipole_e_Å": 0.15}, {"state": "the arriving gas", "is": "a molecule of GeCl₄", "lengths_Å": {"Ge159–Cl160": 2.11}, "bonded_neighbours_Å": {"Ge159": "Cl160 2.11, Cl161 2.11, Cl162 2.11, Cl163 2.11", "Cl160": "Ge159 2.11"}, "loewdin_charges_e": {"Ge159": 1.06, "Cl160": -0.19, "mean of all atoms": 0.06}, "homo_lumo_gap_eV": {"r²SCAN+rVV10": 5.29, "HSE06-D3(BJ)": 6.33}}, {"state": "the path's start", "is": "a minimum", "energy_eV": -0.39, "lengths_Å": {"Ge159–Sn15": 4.61, "Cl160–Ge11": 4.48, "Ge159–Cl160": 2.11}}, {"state": "intermediate 1", "is": "a minimum", "energy_eV": -0.48, "lengths_Å": {"Ge159–Sn15": 5.19, "Cl160–Ge11": 4.34, "Ge159–Cl160": 2.11}, "stiff_vibrations_per_cm": [2019, 2041], "bonded_neighbours_Å": {"Ge11": "Ge27 2.41, Ge23 2.42, Ge12 2.50", "Sn15": "Ge27 2.71, Ge31 2.71, Ge16 2.76", "Ge159": "Cl163 2.11, Cl161 2.11, Cl160 2.11, Cl162 2.14", "Cl160": "Ge159 2.11"}, "loewdin_charges_e": {"Ge11": 0.19, "Sn15": 0.06, "Ge159": 1.03, "Cl160": -0.17, "mean of all atoms": 0.03}, "gap_eV": {"r²SCAN+rVV10": 1.07, "HSE06-D3(BJ)": 1.42}, "dipole_e_Å": 0.32}, {"state": "the saddle", "is": "a saddle", "energy_eV": -0.14, "lengths_Å": {"Ge159–Sn15": 3.53, "Cl160–Ge11": 2.62, "Ge159–Cl160": 2.24}, "angles_deg": {"Cl160–Ge159–Sn15": 87, "Ge159–Cl160–Ge11": 122}, "imaginary_wavenumber_per_cm": 103, "stiff_vibrations_per_cm": [2027, 2060], "bonded_neighbours_Å": {"Ge11": "Ge27 2.42, Ge23 2.43, Ge12 2.51, Cl160 2.62", "Sn15": "Ge27 2.68, Ge31 2.72, Ge16 2.74", "Ge159": "Cl161 2.14, Cl162 2.14, Cl163 2.15, Cl160 2.24", "Cl160": "Ge159 2.24, Ge11 2.62"}, "loewdin_charges_e": {"Ge11": 0.22, "Sn15": 0.04, "Ge159": 0.94, "Cl160": -0.12, "mean of all atoms": 0.03}, "gap_eV": {"r²SCAN+rVV10": 0.78, "HSE06-D3(BJ)": 1.18}, "dipole_e_Å": 0.0}, {"state": "the path's end", "is": "a minimum", "energy_eV": -2.4, "lengths_Å": {"Ge159–Sn15": 2.64, "Cl160–Ge11": 2.19, "Ge159–Cl160": 4.69}, "stiff_vibrations_per_cm": [2064, 2068], "bonded_neighbours_Å": {"Ge11": "Cl160 2.19, Ge23 2.43, Ge27 2.44, Ge12 2.50", "Sn15": "Ge27 2.61, Ge31 2.61, Ge159 2.64, Ge16 2.67", "Ge159": "Cl163 2.15, Cl162 2.17, Cl161 2.18, Sn15 2.64", "Cl160": "Ge11 2.19"}, "loewdin_charges_e": {"Ge11": 0.31, "Sn15": 0.25, "Ge159": 0.73, "Cl160": -0.26, "mean of all atoms": 0.03}, "gap_eV": {"r²SCAN+rVV10": 1.77, "HSE06-D3(BJ)": 2.16}, "dipole_e_Å": -0.47}]}, "structures": {"about": "Positions in Å of the reacting groups and the atoms that hold them, with the vacuum along +z. The slab is periodic in its plane, so two bonded atoms may be printed a cell apart. The minima and saddles are r²SCAN+rVV10's.", "the path's start": "Ge11 8.85 8.05 14.90; Ge12 11.33 8.02 15.26; Sn15 8.63 12.04 16.05; Ge16 11.32 12.03 15.45; Ge23 8.08 5.93 14.04; Ge27 8.07 10.20 14.14; Ge31 8.13 13.93 14.16; Ge159 6.91 8.87 18.92; Cl160 5.76 9.95 17.52; Cl161 7.75 10.16 20.35; Cl162 8.51 7.86 17.91; Cl163 5.71 7.41 19.85", "the saddle": "Ge11 8.83 8.06 14.95; Ge12 11.31 8.02 15.29; Sn15 8.61 11.94 15.93; Ge16 11.31 12.01 15.44; Ge23 8.07 5.93 14.06; Ge27 8.10 10.16 14.00; Ge31 8.10 13.93 14.17; Ge159 8.07 9.85 18.73; Cl160 7.64 8.20 17.27; Cl161 6.46 11.24 18.95; Cl162 10.15 10.36 18.82; Cl163 7.84 8.67 20.51", "the path's end": "Ge11 8.78 7.93 15.27; Ge12 11.28 7.99 15.34; Sn15 8.76 12.00 15.47; Ge16 11.43 12.01 15.40; Ge23 8.11 5.93 14.04; Ge27 8.05 9.91 14.06; Ge31 8.10 14.09 14.05; Ge159 7.75 12.60 17.82; Cl160 8.00 7.94 17.31; Cl161 6.05 13.93 17.51; Cl162 9.19 13.78 18.92; Cl163 7.03 11.10 19.19"}, "notes_on_the_results": {"doubts": ["Another proposed path, which might be lower, came to nothing in DFT. A fragment took another site first."]}, "run_times": ["relaxations with the learned potential PET-MAD and D3(BJ) (158 atoms): 47 s on 8 vCPUs (AMD EPYC).", "r²SCAN+rVV10 relaxation in our DFT code, with the learned potential PET-MAD choosing the steps, 12 runs (158 to 163 atoms): 155 to 2,002 s each on 16 vCPUs (AMD EPYC, Intel Xeon).", "r²SCAN+rVV10 single point in our DFT code, with a search for lower electronic states, 14 runs (158 to 163 atoms): 270 to 977 s each on 16 vCPUs (AMD EPYC, AMD EPYC 9755, Intel Xeon, Intel Xeon 6975P-C).", "search for the step's paths with the learned potential PET-MAD and D3(BJ) (163 atoms): 5,590 s on 16 vCPUs (AMD EPYC).", "r²SCAN+rVV10 relaxation of a molecule in our DFT code, with the learned potential PET-MAD choosing the steps (5 atoms): 18 s on 8 vCPUs (AMD EPYC).", "r²SCAN+rVV10 single point of a molecule in our DFT code, with a search for lower electronic states (5 atoms): 20 s on 8 vCPUs (AMD EPYC).", "r²SCAN+rVV10 search for saddles and their ends in our DFT code, with the learned potential PET-MAD choosing the steps (163 atoms): 18,550 s on 16 vCPUs (AMD EPYC).", "search for the lowest product with the learned potential PET-MAD and D3(BJ) (163 atoms): 265 s on 16 vCPUs (Intel Xeon).", "rev-vdW-DF2 single point in our DFT code, with a search for lower electronic states, 2 runs (158 to 163 atoms): 180 to 226 s each on 16 vCPUs (AMD EPYC).", "RPBE single point in our DFT code, with a search for lower electronic states, 2 runs (158 to 163 atoms): 212 to 274 s each on 16 vCPUs (AMD EPYC, Intel Xeon).", "HSE06-D3(BJ) single point in our DFT code, with a search for lower electronic states, 2 runs (158 to 163 atoms): 39 to 43 s each on one H100.", "ωB97M-V single point in our DFT code, with a search for lower electronic states (163 atoms): 134 s on one H100.", "rev-vdW-DF2 single point of a molecule in our DFT code, with a search for lower electronic states (5 atoms): 14 s on 8 vCPUs (AMD EPYC).", "RPBE single point of a molecule in our DFT code, with a search for lower electronic states (5 atoms): 8 s on 8 vCPUs (AMD EPYC).", "HSE06-D3(BJ) single point of a molecule in our DFT code, with a search for lower electronic states (5 atoms): 18 s on 8 vCPUs (AMD EPYC).", "rev-vdW-DF2 single points on 3 structures in our DFT code, with a search for lower electronic states (163 atoms): 1,513 s on 16 vCPUs (Intel Xeon).", "RPBE single points on 3 structures in our DFT code, with a search for lower electronic states (163 atoms): 1,039 s on 16 vCPUs (Intel Xeon).", "HSE06-D3(BJ) single points on 3 structures in our DFT code, with a search for lower electronic states (163 atoms): 126 s on one H100.", "r²SCAN+rVV10 force constants by finite differences in our DFT code, 4 runs (158 to 163 atoms): 2,785 to 4,728 s each on 16 vCPUs (AMD EPYC 9755, Intel Xeon, Intel Xeon 6975P-C).", "r²SCAN+rVV10 force constants by finite differences in our DFT code (5 atoms): 67 s on 8 vCPUs (AMD EPYC).", "single points of a molecule or a capped cluster in HSE06-D3(BJ), ωB97M-V, r²SCAN+rVV10, in a triple-zeta basis, in our DFT code, 2 runs (5 to 23 atoms): 5 to 56 s each on 8 vCPUs (AMD EPYC, Intel Xeon).", "single points of a molecule or a capped cluster in HSE06-D3(BJ), ωB97M-V, r²SCAN+rVV10, in a triple-zeta basis, in our DFT code, 3 runs (28 atoms): 40 to 91 s each on 16 vCPUs (AMD EPYC 9755, Intel Xeon Platinum 8259CL)."]}